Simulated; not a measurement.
{"formula": "LaAg5F8", "space_group": "I-4m2", "property": "Seebeck coefficient against doping and temperature", "of": {"carriers": "holes"}, "method": {"name": "Boltzmann equation at a constant relaxation time, on r²SCAN's bands with spin–orbit coupling", "program": "The DFT code and BoltzTraP2 26.3.1", "known_error": "In our only tests with gaps over 1 eV in r²SCAN, on three oxides and TiCoSb, whose gaps reach 2.2 eV, it fell short of all 14 measured coefficients, typically by a third."}, "notes": ["BoltzTraP2 interpolated the bands from 59 k-points that symmetry leaves distinct, and misses further points near the edges by about 1 meV.", "Each mass is that of one parabolic band with as many holes and the same conductivity or Seebeck coefficient. Those are of the holes alone, and count the undoped crystal's own among them.", "The values without an axis are for grains of all orientations side by side.", "While one sign of carrier conducts, the coefficient depends on how the relaxation time changes with energy, and not on its length. The second set of values has scattering in proportion to the density of states, which in doped crystals missed measurements by more, nearly always falling short, and sometimes had the wrong sign.", "Doping only moves the Fermi level in the static crystal's bands, which is crude at 10²¹ per cm³. Phonon drag and polarons are left out, and whether the crystal can be so doped or so heated isn't calculated.", "The remaining notes are on the crystal's structure and ground state.", "r²SCAN puts Cu's and Ag's filled d levels too high, so such a compound's gap is typically 1 to 2 eV too narrow, and can close."], "caution": "Some of these results are doubtful; see the notes after them.", "structure": {"cell": {"a": 7.572, "c": 7.46}, "sites": [["Ag", "2a", 0, 0, 0], ["Ag", "8i", 0.2474, 0, 0.3272], ["La", "2c", 0, 0.5, 0.25], ["F", "8i", 0.2014, 0, 0.6492], ["F", "8i", 0.3133, 0, 0.0197]], "relaxed_in": "r²SCAN", "starting_structure": "a calculated one from the Alexandria database"}, "values": {"net_doping_per_cm3": [1e+18, 1e+19, 1e+20, 1e+21], "seebeck_coefficient_microvolt_per_K": {"300 K": [769, 570, 372, 172], "600 K": [803, 604, 406, 204], "900 K": [42, 618, 434, 235]}, "seebeck_coefficient_with_scattering_by_density_of_states_microvolt_per_K": {"300 K": [750, 551, 354, 162], "600 K": [792, 601, 402, 202], "900 K": [-790, 75, 419, 227]}, "seebeck_coefficient_by_axis_microvolt_per_K": {"a": {"300 K": [765, 567, 368, 168], "600 K": [795, 597, 398, 195], "900 K": [183, 610, 422, 221]}, "c": {"300 K": [842, 644, 445, 238], "600 K": [886, 688, 490, 290], "900 K": [-387, 672, 523, 325]}}, "conductivity_over_relaxation_time_1e18_per_ohm_m_s": {"300 K": [0.0033, 0.033, 0.33, 3.0], "600 K": [0.0021, 0.021, 0.21, 2.0], "900 K": [0.0028, 0.015, 0.15, 1.4]}, "conductivity_over_relaxation_time_by_axis_1e18_per_ohm_m_s": {"a": {"300 K": [0.0047, 0.047, 0.47, 4.2], "600 K": [0.0029, 0.029, 0.29, 2.7], "900 K": [0.0032, 0.019, 0.19, 1.8]}, "c": {"300 K": [0.00044, 0.0044, 0.045, 0.49], "600 K": [0.00053, 0.0053, 0.053, 0.54], "900 K": [0.0021, 0.0057, 0.055, 0.55]}}, "undoped_seebeck_coefficient_microvolt_per_K": {"900 K": -665}, "undoped_seebeck_coefficient_with_scattering_by_density_of_states_microvolt_per_K": {"900 K": -667}, "undoped_seebeck_coefficient_by_axis_microvolt_per_K": {"a": {"900 K": -646}, "c": {"900 K": -696}}, "undoped_conductivity_over_relaxation_time_1e18_per_ohm_m_s": {"900 K": 0.0082}, "undoped_conductivity_over_relaxation_time_by_axis_1e18_per_ohm_m_s": {"a": {"900 K": 0.0076}, "c": {"900 K": 0.0095}}, "undoped_carriers_of_each_sign_per_cm3": {"900 K": 1.7e+17}, "fermi_level_below_the_valence_band_top_eV": {"300 K": [-0.18, -0.12, -0.06, 0.0], "600 K": [-0.41, -0.29, -0.17, -0.04], "900 K": [-0.65, -0.47, -0.29, -0.11]}, "conductivity_mass_in_electron_masses": {"300 K": [8.6, 8.6, 8.7, 9.4], "600 K": [13, 13, 13, 14], "900 K": [19, 19, 19, 21]}, "seebeck_mass_in_electron_masses": {"300 K": [8.4, 8.4, 8.3, 7.5], "600 K": [5.5, 5.5, 5.4, 5.0], "900 K": [4.6, 4.6, 4.5, 4.3]}, "highest_power_factor_over_relaxation_time_1e10_W_per_m_K2_s": {"300 K": 9.0, "600 K": 8.1, "900 K": 7.5}, "doping_at_that_power_factor_per_cm3": {"300 K": 8e+20, "600 K": 1e+21, "900 K": 1e+21}, "seebeck_coefficient_at_that_power_factor_microvolt_per_K": {"300 K": 189, "600 K": 204, "900 K": 235}, "gap_of_these_bands_eV": 1.24}, "ground_state": {"method": "r²SCAN", "program": "dft", "energy_above_hull_meV_per_atom": 41, "magnetic_order": "none"}, "notes_on_the_results": {"notes": ["The undoped crystal's own electrons and holes change the coefficient by 10 μV/K or more up to 10¹⁹ per cm³ at 900 K, and the second set's often at heavier doping and lower temperature too. Those values hang on the gap, and on giving electrons and holes the same relaxation time. r²SCAN usually makes a gap too narrow. HSE06 gives these bands a gap of 2.62 eV.", "The holes are so heavy that they may hop rather than move in bands, which the calculation assumes.", "The bands have a gap of 1.24 eV, against a gap of 1.29 eV without spin–orbit coupling. r²SCAN puts empty f bands too low and filled ones too high, so these results would be unreliable if the narrow f bands of La lay near a band edge, which this calculation doesn't tell.", "Within 0.3 eV of their top, the valence bands have maxima at the zone-boundary point k = (0.5, 0.5, 0.5) (one valley, in one spin–orbit branch), at the zone-boundary point k = (0.5, 0.5, 0) (one valley, in one spin–orbit branch), at the zone-boundary point k = (1, 0, 0) (one valley, 0.15 eV lower), at the zone-boundary point k = (0.5, 0.5, 0.5) (2 valleys, 0.18 eV lower) and further off at other points. Here k is in the reciprocal axes of the conventional cell. Valleys with a barrier of under 15 meV between them count as one. Where the coupling parts the spins, a valley that is named for a point may lie beside it.", "The undoped values hang on the gap, and the coefficient above all on the assumption that electrons and holes have the same relaxation time. At 300 and 600 K the gap is too wide for the sums to give them.", "The highest power factor is sought among the dopings of 10¹⁷ to 10²¹ per cm³ that give the coefficient the carriers' own sign, and leave the Fermi level within 0.5 eV of the gap. At 600 and 900 K it is still rising at one of those limits."]}, "run_times": {"this_property": ["r²SCAN+SOC single point with band energies, 3 runs (14 atoms, 45 k-points): from 20 s (bands at 16 k-points) to 51 s (bands at 56 k-points) on 16 vCPUs (Intel Xeon), summing to 93 s.", "BoltzTraP2, band interpolation and Boltzmann transport (14 atoms, 32 bands, 59 irreducible k-points): 10 s on 4 vCPUs (AMD EPYC).", "BoltzTraP2, band interpolation and search for valleys (14 atoms, 32 bands, 59 irreducible k-points): 3 s on 4 vCPUs (AMD EPYC).", "Together these used 26 vCPU-minutes."]}}